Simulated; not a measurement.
{"formula": "TbWN3", "space_group": "P2_1/m", "property": "refractive index and optical absorption", "method": {"name": "r²SCAN by independent particles, moved to HSE06's gap, without excitons, local fields, phonons or spin–orbit coupling", "program": "our DFT code", "known_error": "We have no test with 4f electrons held in the core, and in our tests on 54 other crystals with direct gaps over 1.2 eV, it missed the refractive index measured below the gap by 3% on average."}, "notes": ["If p, d or f levels of W form a band edge, spin–orbit coupling mixes them, which can brighten a weak or forbidden transition, though not one that parity forbids, and can shrink the spread between polarisations. The 4f electrons of Tb are held in the core, so every transition from or to them is missing, and the real crystal can absorb light below these onsets.", "The onsets share the error of HSE06's gap. In our tests on six semiconductors with 4f electrons in the core, HSE06's gap was narrower than the measured one, mostly an edge of absorption, by 0.35 eV on average and by up to 0.6.", "The remaining notes are on the crystal's structure and ground state.", "Tb is calculated as trivalent, with its 4f electrons held in the core, so their moment and levels are left out. Its PAW file is pslibrary's, regenerated with an added f projector that was set by agreement with VASP.", "The gap in r²SCAN is usually too narrow, but the 4f levels that are left out, above all Pr's and Tb's, can really lie inside a wide gap, and make the real one narrower still.", "The ground state's values with spin–orbit coupling are our DFT code's without it, plus the changes that VASP finds in r²SCAN, since our DFT code can't add it with our PAW files that hold 4f electrons in the core."], "caution": "The crystal's structure or ground state is in some doubt; see the notes after the results.", "values": {"refractive_index_at_long_wavelengths": 2.53, "electronic_permittivity": 6.4, "refractive_index_at_589_nm": 2.69, "refractive_index_at_589_nm_by_polarisation": {"at 46° from a": 2.62, "along b": 2.64, "at 26° from c": 2.8}, "birefringence_at_long_wavelengths": 0.141, "birefringence_at_589_nm": 0.176, "abbe_number": 11, "onset_of_direct_absorption_at_1_per_μm_eV": 2.9, "onset_above_band_gap_eV": 0.13, "onset_of_direct_absorption_at_10_per_μm_eV": 3.24, "direct_absorption_at_589_nm_per_μm": 0, "efficiency_of_an_ideal_solar_cell_0.5_μm_thick_by_direct_absorption_percent": 5.4}, "structure": {"cell": {"a": 5.601, "b": 3.689, "c": 8.029, "beta": 109.98}, "sites": [["Tb", "2e", 0.2212, 0.25, 0.1821], ["W", "2e", 0.1578, 0.25, 0.6735], ["N", "2e", 0.0753, 0.25, 0.8782], ["N", "2e", 0.4961, 0.25, 0.7325], ["N", "2e", 0.9879, 0.25, 0.3903]], "relaxed_in": "r²SCAN", "starting_structure": "a calculated one from the Open Quantum Materials Database"}, "ground_state": {"method": "r²SCAN", "program": "our DFT code", "energy_above_hull_meV_per_atom": 6, "magnetic_order_without_4f_moments": "none"}, "notes_on_the_results": {"notes": ["Every transition is moved up by 0.72 eV, which makes the least direct gap 2.83 eV, as in HSE06. The band gap in HSE06 is 2.77 eV, and without phonons nothing is absorbed between the two.", "The transition across r²SCAN's least direct gap, at Γ, is weak: its Kane energy 2|p|²/m is 0.53 eV, as a mean over polarisations. The first transition at that point whose mean Kane energy is 1 eV or more lies 1.70 eV higher.", "Some polarisation reaches 1 per μm at 2.84 eV, and at 3.50 eV all of them do, a spread of 0.66 eV. The first polarisation lies along b and the last perpendicular to the bc plane, 90° apart.", "Up to 10 eV, the mean ε₂, smoothed by 0.1 eV, has peaks of 7.1 at 5.2 eV and 8.4 at 7.0 eV.", "Sunlight (AM1.5G) offers 3.4 mA/cm² above the band gap of 2.77 eV, of which a film 500 nm thick on a mirror, with no reflection at its front, absorbs 2.4 by direct transitions. With only the radiative loss of a perfect absorber with that gap, a film's efficiency would be 5.4%.", "The remaining notes are on the crystal's structure and ground state.", "The crystal lies 6 meV per atom above another structure of this formula, one built by analogy with a form of YWN₃, in space group C2/c."]}, "run_times": {"this_property": ["Our DFT code, HSE06 single point with band energies (10 atoms, 60 k-points, bands at 6 k-points): 94 s on 16 vCPUs (Intel Xeon).", "Our DFT code, r²SCAN single point with independent-particle optics (10 atoms, 120 k-points, 93 bands, k·p interpolation between the k-points): 81 s on 4 vCPUs (Intel Xeon).", "Our DFT code, r²SCAN single point with independent-particle optics (10 atoms, 120 k-points, 1 k-point for the optics, 36 empty bands): 21 s on 4 vCPUs (Intel Xeon).", "Together these used 32 vCPU-minutes."]}}